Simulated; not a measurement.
{"molecule": "HNCO", "what": "The cross section and rate for the ionisation of isocyanic acid by electrons, with its polarisability, in the gas", "formula": "CHNO", "smiles": "O=C=N", "about": "Each species is calculated as one molecule in vacuum, in its lowest form found. Molecules are chosen to fill series, and some have never been made.", "series": ["The ions of the imines X=NH, in the gas"], "method": {"structure": "The lowest form found of the neutral, a singlet, from starts that the learned potential OrbMol-v2 proposed. It was relaxed in ωB97X-D3(BJ), in PySCF.", "cross_section": "The binary-encounter-Bethe (BEB) model of Kim and Rudd (Phys. Rev. A 50, 3954), a formula with no fitted constant, on the binding and kinetic energies of Hartree–Fock orbitals from PySCF 2.15.1. Those are in def2-TZVP. The level with the largest share (100%) of the orbital that ωB97X-D3(BJ)'s ion lacks is moved to ωB97M-V's vertical ionisation energy, as is any that lies above that, and the others keep Hartree–Fock's energies, which are often too deep. The rates depend strongly on those levels, so they're rougher than the peak. It's the total over all the ions that a collision gives, but leaves out excitation followed by autoionisation. Orbitals of like energies are listed together.", "on_G₀W₀'s_levels": "The same sum, on ωB97X-D3(BJ)'s orbitals in that basis, with their binding energies from PySCF's G₀W₀ (density-fitted, by analytic continuation), and with no level moved. Each estimates a band of the photoelectron spectrum, without spin–orbit coupling, though beyond about 20 eV a real band often breaks up into satellites. Levels that DFT puts deeper than 40 eV only keep DFT's energies, and are marked so. A level's make-up is Löwdin's, in the free atoms' orbitals.", "dipole_and_polarisability": "ωB97M-V without its VV10 term, in PySCF, with all electrons in x2c-TZVPPall and diffuse functions. The polarisability is the electronic part alone, from the dipole in small static fields."}, "checks_against_measurements": ["On 13 measured peak cross sections of main-group molecules (etchants, CO2 and halides of Si, Ga, Ge and Sn), BEB on Hartree–Fock's levels is off by a mean of 1.54 Å² (20.6%), and it misses the limits that were set beforehand (20% in values, 50% in their differences, and 85% of those with the right sign). Its mean signed error is -9.8%, and its largest is 3.71 Å². Its differences between related molecules are 38% off, and 10 of the 11 that are clearly not zero have the right sign. On those 13, BEB on G₀W₀'s levels is off by 22.7%, and misses the limits too. On 7 more (alcohols, oxides of nitrogen and C2H2), which are too few to judge, the two are off by 12.5% and 20.6%, or 16.1% and 19.5% with a rough value for SiMe4.", "The rates, and the cross sections away from the peak, aren't checked.", "On 240 measured photoelectron bands up to 20 eV, of 50 small closed-shell molecules with no metal (matched in order), G₀W₀ is off by a mean of 0.24 eV (1.6%) and at most 1.0 eV, which passes the limit of 3% that was set beforehand. On 58 measured first bands of closed shells, many with heavy atoms, G₀W₀ is off by a mean of 0.15 eV (1.3%) and at most 0.5 eV, which passes the limit of 3% that was set beforehand. Radicals' aren't checked.", "On 16 measured polarisabilities (of hydrides, halides, three metallocenes and OsO4), ωB97M-V is off by a mean of 0.31 Å³ (3.6%), which passes the limit of 6% that was set beforehand, as do its trends. Its mean signed error is -2.2%, and its largest is 0.93 Å³. Its differences between related molecules are 11% off, and 23 of the 23 that are clearly not zero have the right sign."], "vertical_ionisation_energy_eV": {"ωB97M-V": 11.68, "PBE0-D3(BJ)": 11.65, "r²SCAN-D4": 11.56, "B2GP-PLYP-D3(BJ)": 11.8, "CCSD(T)": 11.73}, "Hartree–Fock_orbitals_[binding_eV,kinetic_eV,electrons]": [[12.3, 50.4, 2, "moved to the ionisation energy"], [13.2, 51.8, 2], [17.8, 48.0, 4], [19.9, 67.0, 2], [22.2, 49.6, 2], [34.4, 58.0, 2], [40.2, 75.3, 2], [310.5, 436.0, 2], [424.3, 601.8, 2], [561.2, 794.4, 2]], "BEB_cross_section_Å²": {"12 eV": 0.021, "15 eV": 0.322, "20 eV": 0.987, "30 eV": 2.42, "50 eV": 3.88, "70 eV": 4.4, "100 eV": 4.53, "200 eV": 3.89, "500 eV": 2.43, "1000 eV": 1.51}, "its_peak": {"eV": 94, "Å²": 4.54}, "BEB_rate_coefficient_for_Maxwellian_electrons_m³_per_s": {"kT = 2 eV": {"value": 4.2e-17, "with_the_methods'_highest_and_lowest_ionisation_energies": [4e-17, 4.4e-17]}, "kT = 3 eV": {"value": 4.5e-16, "with_the_methods'_highest_and_lowest_ionisation_energies": [4.3e-16, 4.6e-16]}, "kT = 5 eV": {"value": 3.7e-15, "with_the_methods'_highest_and_lowest_ionisation_energies": [3.6e-15, 3.8e-15]}, "kT = 10 eV": {"value": 2.4e-14, "with_the_methods'_highest_and_lowest_ionisation_energies": [2.3e-14, 2.4e-14]}}, "on_G₀W₀'s_levels": {"G₀W₀_levels_[binding_eV,kinetic_eV,electrons,make-up]": [[11.8, 53.8, 2, "59% N 2p, 37% O 2p"], [12.5, 54.3, 2, "56% N 2p, 34% O 2p"], [16.4, 48.0, 4, "44% O 2p, 36% C 2p"], [17.8, 70.0, 2, "65% O 2p, 20% O 2s"], [20.5, 47.8, 2, "53% N 2p, 22% H 1s"], [29.8, 59.4, 2, "46% N 2s, 25% C 2p"], [34.5, 76.5, 2, "55% O 2s"], [283.6, 435.2, 2, "99% C 1s", "DFT's"], [392.9, 601.3, 2, "99% N 1s", "DFT's"], [524.5, 793.7, 2, "100% O 1s", "DFT's"]], "BEB_cross_section_Å²": {"12 eV": 0.014, "15 eV": 0.358, "20 eV": 1.19, "30 eV": 2.77, "50 eV": 4.36, "70 eV": 4.9, "100 eV": 5.01, "200 eV": 4.27, "500 eV": 2.64, "1000 eV": 1.64}, "its_peak": {"eV": 92, "Å²": 5.02}, "BEB_rate_coefficient_for_Maxwellian_electrons_m³_per_s": {"kT = 2 eV": 4.8e-17, "kT = 3 eV": 5.2e-16, "kT = 5 eV": 4.3e-15, "kT = 10 eV": 2.7e-14}, "agreement": "Its first level, at 11.77 eV, is 1% above ωB97M-V's vertical ionisation energy. Its peak is 11% above that on Hartree–Fock's levels, and its rate at kT = 3 eV is 16% above theirs."}, "in_ωB97M-V": {"dipole_moment_D": 2.08, "mean_polarisability_Å³": 3.4}, "atoms_in_ωB97X-D3(BJ)_Å": "O 0.000 0.000 0.000; C -1.088 0.204 -0.354; N -2.184 0.552 -0.735; H -2.967 -0.065 -0.864", "run_times": ["ωB97X-D3(BJ) relaxations of a neutral species, with its vibrations, and its single points in four functionals and with spin–orbit coupling, and its ions at that structure, its Hartree–Fock orbitals and its dipole in small fields, in PySCF (4 atoms): 60 s on 4 vCPUs (AMD EPYC).", "ωB97X-D3(BJ) single points of a neutral and its cation, with the neutral's Hartree–Fock orbitals and G0W0 levels, in PySCF (4 atoms): 10 s on 4 vCPUs (AMD EPYC)."]}